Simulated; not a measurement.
{"formula": "Sr2MgMoO6", "space_group": "C2/m", "property": "relaxed structure and formation energy", "method": {"name": "r²SCAN", "program": "dft", "known_error": "On oxides and halides in our tests, it missed measured formation enthalpies by 0.07 eV per atom and volumes by 1% on average. Its competing phases and elements may have used any of our builds. Put on one zero, their energies agreed within 0.13 meV per atom in nine of ten, but about one magnetic run in fifty ended in another state."}, "notes": ["A learned potential took the relaxation's first steps, and DFT finished it. No distortion of lower symmetry was looked for, except any that an order of spins or orbitals brings, so the crystal may be unstable against one.", "The hull is built from a list of measured and predicted phases of these elements, in the same method. Most of those were relaxed by a learned potential and then loosely by DFT, which in a few left the potential's cell as it was.", "In our tests the cohesive energies of 22 transition metals missed by 0.4 eV per atom on average, and a compound carries its elements' errors in proportion.", "A label such as O1 counts that element's sites, in the structure's order.", "The formation energy is relative to fcc Sr (ferromagnetic in r²SCAN, unlike the real metal; the moments lower that metal by about 8 meV per Sr atom), hcp Mg, bcc Mo and O₂ molecules.", "The gap in r²SCAN is typically 20 to 30% too narrow, by our tests."], "structure": {"cell": {"a": 9.658, "b": 5.576, "c": 5.609, "beta": 125.44}, "sites": [["Sr", "4i", 0.2502, 0, 0.7479], ["Mg", "2a", 0, 0, 0], ["Mo", "2d", 0, 0.5, 0.5], ["O", "4i", 0.2593, 0, 0.2112], ["O", "8j", 0.025, 0.2582, 0.2849]], "relaxed_in": "r²SCAN", "before_relaxation": {"source": "a calculated one from the Alexandria database", "space_group": "C2/m", "cell": {"a": 9.787, "b": 5.649, "c": 5.684, "beta": 125.41}, "sites": [["Sr", "4i", 0.2502, 0, 0.7465], ["Mg", "2a", 0, 0, 0], ["Mo", "2d", 0, 0.5, 0.5], ["O", "4i", 0.2593, 0, 0.2037], ["O", "8j", 0.0291, 0.2575, 0.2886]]}}, "values": {"formation_energy_eV_per_atom": -2.898, "energy_above_hull_meV_per_atom": 0, "cohesive_energy_eV_per_atom": 5.7, "band_gap_eV": 2.56, "gap_is_direct": false, "least_direct_gap_eV": 2.57, "density_g_per_cm3": 5.28, "volume_Å3_per_atom": 12.3, "magnetic_order": "none", "dimensions_of_bonding": 3, "is_polar": false, "nearest_neighbours_Å": {"Mo–O": 1.91, "Mg–O": 2.06, "Sr–O": 2.55}, "neighbours": {"Sr": "12 O at 2.55 to 3.06 Å [SrO₁₂ cuboctahedron]", "Mg": "6 O at 2.06 Å [MgO₆ octahedron]", "Mo": "6 O (2 at 1.91 and 4 at 1.92 Å) [MoO₆ octahedron]", "O1": "1 Mo at 1.91 Å, 1 Mg at 2.06 Å and 4 Sr (1 at 2.55, 2 at 2.80 and 1 at 3.06 Å)", "O2": "1 Mo at 1.92 Å, 1 Mg at 2.06 Å and 4 Sr (2 at 2.65, 1 at 2.93 and 1 at 2.94 Å)"}, "shortest_distances_of_other_pairs_Å": {"Sr–Mg": 3.41, "Sr–Mo": 3.41, "Sr–Sr": 3.93, "Mg–Mo": 3.93}, "lowest_mixture_of_other_formulas": [{"formula": "Sr3MoO6", "space_group": "P1", "share_of_atoms": 0.5, "formation_energy_eV_per_atom": -2.873, "structure_is_by_analogy": true}, {"formula": "SrMoO4", "space_group": "I4_1/a", "share_of_atoms": 0.3, "formation_energy_eV_per_atom": -2.772, "structure_is_from": "the Materials Project"}, {"formula": "MgO", "space_group": "Fm-3m", "share_of_atoms": 0.2, "formation_energy_eV_per_atom": -2.973, "structure_is_from": "the Materials Project"}], "energy_above_that_mixture_meV_per_atom": -35}, "measured": ["Measured at an unlisted temperature, in space group P-1: a = 5.566 Å, b = 5.567 Å, c = 5.582 Å, α = 119.89°, β = 119.90° and γ = 90.00° (Bernuy-Lopez et al., Chemistry of Materials, 2007; COD 4001302). The relaxed volume is 0.3% larger. The relaxed crystal is more symmetric than the measured one: its cell's shape differs by strains of up to 0.5%, and its atoms are displaced by up to 0.23 Å.", "The measured optical gap is 2.7 eV, at room temperature, from the onset of optical absorption, for the crystal whose published structure has space group P-1 (quoted by Berger and Neaton, Physical Review B, 2012).", "Measured on Sr2MgMoO6 (I4/m): band gap 2.7 eV (powder, diffuse reflectance).", "Measured on Sr2MgMoO6 (P-1): volume 12.27 Å³/atom (diffraction).", "Measured on Sr2MgMoO6 (P-1): volume 12.29 Å³/atom (diffraction)."], "notes_on_the_results": {"notes": ["Through its 12 O, Sr shares faces with 6 Sr, 4 Mg and 4 Mo, and corners with 12 Sr. Through its 6 O, Mg shares faces with 8 Sr, and corners with 6 Mo. Through its 6 O, Mo shares faces with 8 Sr, and corners with 6 Mg.", "Another structure of this formula, in space group I4/m, is level with the crystal, and has nearly the same volume.", "No moments survive from a start with parallel spins.", "The band gap is indirect, from a point near k = (0.47, 0, 0) to the zone-boundary point k = (1, 0, 0). The least direct gap lies at the zone-boundary point k = (1, 0, 0). Here k is in the reciprocal axes of the conventional cell."]}, "run_times": {"relaxation_and_ground_state": ["The learned potential PET-MAD, first guess at the structure, which DFT may not use (10 atoms): 12 s on 4 vCPUs (Intel Xeon).", "r²SCAN single point, 2 runs (10 atoms): 12 s (4×4×4 k-mesh, spin-polarised) and 15 s (300 k-points) on 4 vCPUs (AMD EPYC).", "r²SCAN relaxation (10 atoms, 4×4×4 k-mesh, 5 steps): 13 s on 4 vCPUs (AMD EPYC).", "r²SCAN single point with band energies, 2 runs (10 atoms, 4×4×4 k-mesh): 9 s (bands at 34 k-points) and 20 s (bands at 143 k-points) on 4 vCPUs (AMD EPYC).", "Together these used 5.4 vCPU-minutes."]}}